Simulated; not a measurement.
{"formula": "Na4PmTm3Te8", "space_group": "R-3m", "property": "relaxed structure and formation energy", "method": {"name": "r²SCAN+rVV10", "program": "our DFT code"}, "notes": ["A learned potential took the relaxation's first steps, and DFT finished it. No distortion of lower symmetry was looked for, except any that an order of spins or orbitals brings, so the crystal may be unstable against one.", "The values with spin–orbit coupling rest on a further run, with no atom moved. All the others leave it out. In our tests on six compounds, our DFT code and VASP differed by 0.01 eV per atom on average in the coupling's effect on the formation energy.", "The hull is built from a list of measured and predicted phases of these elements, in the same method. Most of those were relaxed by a learned potential and then loosely by DFT, which in a few left the potential's cell as it was.", "The density takes Pm's mass number as 145.", "A label such as Na1 counts that element's sites, in the structure's order.", "The formation energy is relative to bcc Na, double hcp Pm, hcp Tm (taken without spin, though weak 5d moments would lower that metal by about 25 meV per atom in r²SCAN with 4f frozen) and trigonal Te.", "Our list of phases has no other structure of this formula, so none was compared.", "Pm and Tm are calculated as trivalent, with their 4f electrons held in the core, so those moments and levels are left out. Their PAW files are pslibrary's, regenerated with an added f projector that was set by agreement with VASP.", "Holding 4f in the core leaves false steps in formation energy from one lanthanide to the next. The energy above the hull mostly cancels these steps. A frozen 4f shell overstates the lanthanides' contraction. In our r²SCAN tests against measured cells, insulators' volumes were typically 2% too large with Pr or Nd and 1 to 2% too small with Dy to Tm, against 0.5% too large with Y, La or Lu. Tm's empty 4f level may really lie below the conduction band, and narrow the gap.", "Promethium has no stable isotope, so this crystal is radioactive.", "The gap in r²SCAN+rVV10 is typically 20 to 30% too narrow, by our tests.", "With spin–orbit coupling a gap in r²SCAN+rVV10 is usually too narrow, so it needn't be nearer the real one than the gap without.", "Its values with spin–orbit coupling are our DFT code's without it, plus the changes that VASP finds in r²SCAN, since our DFT code can't add it with our PAW files that hold 4f electrons in the core."], "caution": "Some of these results are doubtful; see the notes after them.", "values": {"formation_energy_eV_per_atom": -1.55, "energy_above_hull_meV_per_atom": 4, "band_gap_eV": 1.44, "density_g_per_cm3": 5.94, "volume_Å3_per_atom": 30.81, "magnetic_order_without_4f_moments": "none", "formation_energy_with_spin_orbit_eV_per_atom": -1.535, "band_gap_with_spin_orbit_eV": 1.14, "dimensions_of_bonding": 3, "is_polar": false, "nearest_neighbours_Å": {"Tm–Te": 3.05, "Pm–Te": 3.12, "Na–Te": 3.15}, "neighbours": {"Na1": "6 Te at 3.15 Å [NaTe₆ octahedron, angles 85 to 95°]", "Na2": "6 Te (2 at 3.22 and 4 at 3.23 Å) [NaTe₆ octahedron, angles 86 to 94°]", "Pm": "6 Te at 3.12 Å [PmTe₆ octahedron]", "Tm": "6 Te at 3.05 Å [TmTe₆ octahedron]", "Te1": "3 Tm at 3.05 Å and 3 Na at 3.22 Å", "Te2": "2 Tm at 3.05 Å, 1 Pm at 3.12 Å and 3 Na (1 at 3.15 and 2 at 3.23 Å)"}, "lowest_mixture_of_other_formulas": [{"formula": "NaTmTe2", "space_group": "R-3m", "share_of_atoms": 0.75, "formation_energy_eV_per_atom": -1.544, "structure_is_by_analogy": true}, {"formula": "NaPmTe2", "space_group": "R-3m", "share_of_atoms": 0.25, "formation_energy_eV_per_atom": -1.58, "structure_is_by_analogy": true}], "energy_above_that_mixture_meV_per_atom": 4}, "structure": {"cell": {"a": 8.754, "c": 22.28}, "sites": [["Na", "3a", 0, 0, 0], ["Na", "9e", 0.5, 0, 0], ["Pm", "3b", 0, 0, 0.5], ["Tm", "9d", 0.5, 0, 0.5], ["Te", "6c", 0, 0, 0.2436], ["Te", "18h", 0.1627, 0.8373, 0.0882]], "relaxed_in": "r²SCAN+rVV10", "before_relaxation": {"source": "a calculated one from the Alexandria database", "space_group": "R-3m", "cell": {"a": 8.84, "c": 22.7}, "sites": [["Na", "3a", 0, 0, 0], ["Na", "9e", 0.5, 0, 0], ["Pm", "3b", 0, 0, 0.5], ["Tm", "9d", 0.5, 0, 0.5], ["Te", "6c", 0, 0, 0.2427], ["Te", "18h", 0.1628, 0.8372, 0.0893]]}}, "notes_on_the_results": {"notes": ["Through its 6 Te, Na1 shares edges with 6 Na and 6 Tm, and corners with 6 Pm. Through its 6 Te, Na2 shares edges with 6 Na, 2 Pm and 4 Tm, and corners with 6 Tm. Through its 6 Te, Pm shares edges with 6 Na and 6 Tm, and corners with 6 Na. Through its 6 Te, Tm shares edges with 6 Na, 2 Pm and 4 Tm, and corners with 6 Na.", "No moments survive from a start with parallel spins.", "Whether the band gap is direct is left open, since the calculated cell is nearly 4 copies of a smaller one, whose bands it folds together.", "In VASP's r²SCAN, the gap with spin–orbit coupling is 1.16 eV, against 1.47 eV without it. Its band edges weren't searched for again with spin–orbit coupling, so its gap with that may be too wide."], "on_the_method": {"known_error": "On compounds with a large volume per atom in our tests, it missed measured formation enthalpies by 0.06 eV per atom and volumes by 1.7% on average. Its competing phases and elements may have used any of our builds. Put on one zero, their energies agreed within 0.13 meV per atom in nine of ten, but about one magnetic run in fifty ended in another state."}}, "run_times": {"relaxation_and_ground_state": ["The learned potential PET-OMat, first guess at the structure, which DFT may not use (16 atoms): 11 s on 4 vCPUs (AMD EPYC).", "Our DFT code, r²SCAN+rVV10 single point (16 atoms, 25 k-points, spin-polarised): 10 s on 4 vCPUs (AMD EPYC).", "Our DFT code, r²SCAN+rVV10 single point (16 atoms, 108 k-points): 6 s on 16 vCPUs (AMD EPYC).", "Our DFT code, r²SCAN+rVV10 relaxation (16 atoms, 25 k-points, 5 steps): 6 s on 16 vCPUs (AMD EPYC).", "Our DFT code, r²SCAN+rVV10 single point with band energies (16 atoms, 25 k-points, bands at 35 k-points): 8 s on 16 vCPUs (AMD EPYC).", "Our DFT code, r²SCAN+rVV10 single point with band energies (16 atoms, 25 k-points, bands at 3 k-points): 6 s on 4 vCPUs (AMD EPYC)."]}}